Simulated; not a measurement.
{"formula": "BaYF5", "space_group": "P2_1/m", "property": "Bader charges", "method": {"name": "r²SCAN, with Bader's analysis of the density", "program": "our DFT code", "known_error": "In our tests on over 100 crystals, our DFT code's and VASP's mean charges of an element differed by 0.01 e in the median, and by about 0.3 e at most, in perchlorates, where our DFT code's match a calculation with all the electrons."}, "notes": ["A Bader charge is not an oxidation state: in a salt it's usually smaller, and in an alloy it also counts how the atoms share the space.", "Our own script averages the atoms' charges, and gives any maximum of the density on a bond between two like atoms of a non-metal or metalloid to those atoms.", "The remaining notes are on the crystal's structure and ground state.", "The gap of a halide in r²SCAN is typically 25 to 35% too narrow, by our tests."], "structure": {"cell": {"a": 7.56, "b": 7.556, "c": 7.975, "beta": 91.12}, "sites": [["Ba", "2e", 0.1406, 0.25, 0.0343], ["Ba", "2e", 0.6675, 0.25, 0.763], ["Y", "2e", 0.2127, 0.25, 0.5203], ["Y", "2e", 0.6883, 0.25, 0.2419], ["F", "2e", 0.0225, 0.25, 0.723], ["F", "2e", 0.4843, 0.25, 0.047], ["F", "2e", 0.5146, 0.25, 0.4604], ["F", "2e", 0.9342, 0.25, 0.3895], ["F", "4f", 0.1783, 0.5844, 0.9559], ["F", "4f", 0.2322, 0.0616, 0.316], ["F", "4f", 0.3405, 0.0462, 0.6904]], "relaxed_in": "r²SCAN", "starting_structure": "a calculated one from the Alexandria database"}, "values": {"mean_charges_e": {"Ba": 1.74, "Y": 2.4, "F": -0.83}, "mean_basin_volumes_Å3": {"Ba": 23.3, "Y": 12.3, "F": 15.6}}, "ground_state": {"method": "r²SCAN", "program": "our DFT code", "energy_above_hull_meV_per_atom": 62, "magnetic_order": "none"}, "notes_on_the_results": {"notes": ["The remaining notes are on the crystal's structure and ground state.", "Another structure of this formula, one from the Materials Project in space group C2/c, lies 54 meV per atom below the crystal."]}, "run_times": {"this_property": ["Our DFT code, r²SCAN single point with Bader charges (28 atoms, 90 k-points): 16 s on 16 vCPUs (AMD EPYC)."]}}